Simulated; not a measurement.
{"formula": "Ni5As2", "space_group": "P6_3cm", "property": "Bader charges", "method": {"name": "r²SCAN, with Bader's analysis of the density", "program": "our DFT code", "known_error": "In our tests on over 100 crystals, our DFT code's and VASP's mean charges of an element differed by 0.01 e in the median, and by about 0.3 e at most, in perchlorates, where our DFT code's match a calculation with all the electrons."}, "notes": ["Sites are numbered by element in the order of the structure's list, and are given only where an element's atoms differ by 0.05 e or more.", "A Bader charge is not an oxidation state: in a salt it's usually smaller, and in an alloy it also counts how the atoms share the space.", "Our own script averages the atoms' charges, and gives any maximum of the density on a bond between two like atoms of a non-metal or metalloid to those atoms.", "Electrons between the atoms, as in an electride, count as an atom's unless the density has a maximum there."], "values": {"mean_charges_e": {"Ni": 0.09, "As": -0.24}, "charges_of_unlike_sites_e": {"Ni1": 0.05, "Ni2": 0.1, "Ni3": 0.09, "Ni4": 0.05, "Ni5": 0.16, "Ni6": 0.09, "As1": -0.22, "As2": -0.19, "As3": -0.27}, "mean_basin_volumes_Å3": {"Ni": 10.6, "As": 14.3}}, "structure": {"cell": {"a": 6.743, "c": 12.443}, "sites": [["Ni", "2a", 0, 0, 0], ["Ni", "4b", "1/3", "2/3", 0.1466], ["Ni", "6c", 0.2485, 0, 0.1726], ["Ni", "6c", 0.3113, 0, 0.38], ["Ni", "6c", 0.3744, 0, 0.9842], ["Ni", "6c", 0.3748, 0, 0.771], ["As", "2a", 0, 0, 0.3064], ["As", "4b", "1/3", "2/3", 0.3453], ["As", "6c", 0.3306, 0, 0.5741]], "relaxed_in": "r²SCAN", "starting_structure": "a calculated one from the Materials Project"}, "ground_state": {"method": "r²SCAN", "program": "our DFT code", "energy_above_hull_meV_per_atom": 3, "magnetic_order": "none"}, "notes_on_the_results": {"notes": ["The remaining notes are on the crystal's structure and ground state.", "An estimate puts this formula's other structure higher. It rests on a stored DFT result in our DFT code's r²SCAN+rVV10, shifted by a fit to the scale of our DFT code's r²SCAN. Only the shift depends on a structure that a learned potential relaxed."]}, "run_times": {"this_property": ["Our DFT code, r²SCAN single point with Bader charges (42 atoms, 256 k-points): 3.4 min on 16 vCPUs (AMD EPYC)."]}}